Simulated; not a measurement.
{"formula": "BaSrLuBiO6", "space_group": "Pc", "property": "Bader charges", "method": {"name": "r²SCAN, with Bader's analysis of the density", "program": "our DFT code", "known_error": "In our tests on over 100 crystals, our DFT code's and VASP's mean charges of an element differed by 0.01 e in the median, and by about 0.3 e at most, in perchlorates, where our DFT code's match a calculation with all the electrons."}, "notes": ["A Bader charge is not an oxidation state: in a salt it's usually smaller, and in an alloy it also counts how the atoms share the space.", "Our own script averages the atoms' charges, and gives any maximum of the density on a bond between two like atoms of a non-metal or metalloid to those atoms.", "The values leave out spin–orbit coupling.", "The remaining notes are on the crystal's structure and ground state.", "The gap in r²SCAN is typically 20 to 30% too narrow, by our tests."], "structure": {"cell": {"a": 5.964, "b": 5.986, "c": 10.312, "beta": 125.24}, "sites": [["Ba", "2a", 0, 0.2384, 0], ["Sr", "2a", 0.4871, 0.2849, 0.4997], ["Lu", "2a", 0.7471, 0.2462, 0.2502], ["Bi", "2a", 0.2463, 0.2474, 0.7489], ["O", "2a", 0.0152, 0.4776, 0.7808], ["O", "2a", 0.0795, 0.03, 0.2902], ["O", "2a", 0.4407, 0.4859, 0.2166], ["O", "2a", 0.484, 0.0387, 0.7081], ["O", "2a", 0.5475, 0.2707, 0.9945], ["O", "2a", 0.922, 0.2407, 0.5051]], "relaxed_in": "r²SCAN", "starting_structure": "a calculated one from the Materials Project"}, "values": {"mean_charges_e": {"Ba": 1.57, "Sr": 1.63, "Lu": 2.19, "Bi": 2.59, "O": -1.33}, "mean_basin_volumes_Å3": {"Ba": 22.5, "Sr": 17.3, "Lu": 11.5, "Bi": 12.2, "O": 14.5}}, "ground_state": {"method": "r²SCAN", "program": "our DFT code", "energy_above_hull_meV_per_atom": 12, "magnetic_order": "none"}, "run_times": {"this_property": ["Our DFT code, r²SCAN single point with Bader charges (20 atoms, 140 k-points): 48 s on 16 vCPUs (Intel Xeon)."]}}